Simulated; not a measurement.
{"formula": "Cs3Sc2USe6", "space_group": "C2/m", "property": "magnetic ground state among collinear orders", "method": {"name": "r²SCAN+rVV10", "program": "dft", "known_error": "On compounds of Ce, Yb and the actinides in our tests, it told rightly whether a magnet has a net moment or is an antiferromagnet in 29 of 41, and gave moments to 30 of 43 that have no magnetic order. Its competing phases and elements may have used any of our builds. Put on one zero, their energies agreed within 0.13 meV per atom in nine of ten, but about one magnetic run in fifty ended in another state."}, "notes": ["The moments are spins alone, and a site's is that within a sphere whose radius is about 0.4 of its atom's shortest bond.", "The values with spin–orbit coupling rest on a further run, with no atom moved and the spins started along c. All the others leave it out. A small change in an actinide's spin doesn't show that the coupling matters little.", "A partly filled 5f shell has several states in r²SCAN, and a calculation can end in one that is up to 0.1 eV per atom above the lowest, with another gap and another ranking of the magnetic orders.", "The moments on uranium are the spins alone, without the orbital moment, which opposes the spin and is usually as large or larger. The real moments on uranium, and their order, may be quite different, or they may vanish.", "The fillings of the 5f orbitals in these states weren't compared, so some of the difference between them may not be a coupling of the spins.", "r²SCAN puts the filled 5f levels of uranium too high and the empty ones too low, so the real gap may be much wider than r²SCAN's."], "caution": "Some of these results are doubtful; see the notes after them.", "values": {"magnetic_order": "antiferromagnetic", "kind_of_order_is_decided_in_this_method": true, "net_moment_μB_per_formula_unit": 0.0, "site_moments_μB": {"U": [2.62, -2.62]}, "with_spin_orbit": {"sizes_of_spin_moments_μB": {"U": 2.44}}, "without_it_on_the_same_k_points": {"sizes_of_spin_moments_μB": {"U": 2.62}}, "list_of_orders": [{"order": "the ground state's order (spins opposed in 2/3 of the U–U pairs at 7.14 Å and all at 8.62 Å)", "energy_meV_per_magnetic_atom": -39}, {"order": "spins opposed in 2/3 of the U–U pairs at 7.14 Å and none at 8.62 Å", "energy_meV_per_magnetic_atom": -39}, {"order": "parallel spins", "energy_meV_per_magnetic_atom": 0}, {"order": "spins opposed in none of the U–U pairs at 7.14 Å and all at 8.62 Å", "energy_meV_per_magnetic_atom": 0.2}]}, "structure": {"cell": {"a": 7.138, "b": 12.362, "c": 8.623, "beta": 106.05}, "sites": [["Cs", "2a", 0, 0, 0], ["Cs", "4g", 0, 0.3366, 0], ["Sc", "4h", 0, 0.1669, 0.5], ["U", "2d", 0, 0.5, 0.5], ["Se", "4i", 0.2093, 0, 0.6811], ["Se", "8j", 0.2365, 0.3244, 0.6826]], "relaxed_in": "r²SCAN+rVV10", "starting_structure": "a calculated one from the Alexandria database"}, "ground_state": {"method": "r²SCAN+rVV10", "program": "dft", "energy_above_hull_meV_per_atom": 13}, "notes_on_the_results": {"notes": ["By their coarse meshes of k-points, the list's energies can be several meV off.", "Spins are opposed in 2/3 of the U–U pairs at 7.14 Å and in all at 8.62 Å. The spins form alternating (1 1 −1) layers, 5.5 Å apart. With its spins parallel, the net moment is 3.00 μB per formula unit, which counts the spin outside the spheres too.", "This is the lowest state found from seven collinear starts. The list's distances and energies, per U, are from rougher runs with fewer k-points, on the structure relaxed from parallel spins. With the full k-points, and relaxed only where that promised a gain, this state lies 39 meV per U below parallel spins. Relaxing this order promised next to no gain, so its structure is the one to which the parallel start relaxed. The list leaves out further states, from +0.4 up.", "The ground state's band edges weren't searched for again with spin–orbit coupling, so its gap with that may be too wide."]}}